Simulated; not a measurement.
{"formula": "TlBF4", "space_group": "Pnma", "property": "infrared spectrum", "method": {"name": "r²SCAN, from the harmonic vibrations at Γ and the Born charges", "program": "dft", "known_error": "In our tests of r²SCAN on 200 measured infrared and Raman lines of 41 crystals, half of the frequencies were within 1.6% and nine in ten within 7%, soft ones worst, but no intensity was compared with a measurement."}, "notes": ["By symmetry, the optical modes are 11Ag + 7B1g + 11B2g + 7B3g, seen in Raman spectra alone; 10B1u + 6B2u + 10B3u, seen in infrared spectra alone; and 7Au, seen in neither.", "Only a few kinds of bond are examined in naming a mode's motion, so it may also stretch others.", "The lines are at their harmonic, transverse frequencies. Stability away from Γ wasn't calculated. Intensities are areas, averaged over directions and for a mole of the formula as it's written. A relative one has the largest as 100, and is null where symmetry forbids the line. Brackets give the direction of the field that is absorbed. Only the main shares of the kinetic energy are given.", "The values leave out spin–orbit coupling.", "The remaining notes are on the crystal's structure and ground state.", "Without spin–orbit coupling, the gap in r²SCAN of a halide of Tl or Pb is typically about 10% too narrow.", "With spin–orbit coupling a gap in r²SCAN is usually too narrow, so it needn't be nearer the real one than the gap without."], "caution": "Some of these results are doubtful; see the notes after them.", "structure": {"cell": {"a": 9.136, "b": 5.56, "c": 7.265}, "sites": [["Tl", "4c", 0.1839, 0.25, 0.1653], ["B", "4c", 0.0655, 0.25, 0.6914], ["F", "4c", 0.1807, 0.25, 0.5641], ["F", "4c", 0.4305, 0.25, 0.8968], ["F", "8d", 0.0778, 0.0444, 0.8044]], "relaxed_in": "r²SCAN", "starting_structure": "a measured one from the Crystallography Open Database"}, "values": {"infrared_active_lines": 26, "strongest_line_cm-1": 995, "its_intensity_km_per_mol": 758, "total_intensity_km_per_mol": 2383, "highest_polar_longitudinal_frequency_cm-1": 1152, "lines": [{"frequency_cm-1": 27, "symmetry": "Au", "relative_intensity": null, "raman_active": false, "kinetic_energy": "Tl 66%, F 32%"}, {"frequency_cm-1": 28, "symmetry": "Ag", "relative_intensity": null, "raman_active": true, "kinetic_energy": "Tl 75%, F 23%"}, {"frequency_cm-1": 29, "symmetry": "B3g", "relative_intensity": null, "raman_active": true, "kinetic_energy": "Tl 88%"}, {"frequency_cm-1": 31, "symmetry": "Ag", "relative_intensity": null, "raman_active": true, "kinetic_energy": "Tl 82%, F 16%"}, {"frequency_cm-1": 34, "symmetry": "B1g", "relative_intensity": null, "raman_active": true, "kinetic_energy": "Tl 89%"}, {"frequency_cm-1": 38, "symmetry": "B2g", "relative_intensity": null, "raman_active": true, "kinetic_energy": "Tl 76%, F 20%"}, {"frequency_cm-1": 41, "symmetry": "B3u (∥ a)", "relative_intensity": 0, "raman_active": false, "kinetic_energy": "F 69%, Tl 29%"}, {"frequency_cm-1": 46, "symmetry": "B3u (∥ a)", "relative_intensity": 0, "raman_active": false, "kinetic_energy": "Tl 64%, F 32%"}, {"frequency_cm-1": 46, "symmetry": "B2u (∥ b)", "relative_intensity": 3, "raman_active": false, "kinetic_energy": "F 77%, Tl 18%"}, {"frequency_cm-1": 48, "symmetry": "Ag", "relative_intensity": null, "raman_active": true, "kinetic_energy": "F 70%, Tl 27%"}, {"frequency_cm-1": 49, "symmetry": "Au", "relative_intensity": null, "raman_active": false, "kinetic_energy": "F 66%, Tl 30%"}, {"frequency_cm-1": 50, "symmetry": "B1u (∥ c)", "relative_intensity": 1, "raman_active": false, "kinetic_energy": "Tl 54%, F 43%"}, {"frequency_cm-1": 57, "symmetry": "B1u (∥ c)", "relative_intensity": 1, "raman_active": false, "kinetic_energy": "Tl 60%, F 37%"}, {"frequency_cm-1": 67, "symmetry": "B2g", "relative_intensity": null, "raman_active": true, "kinetic_energy": "F 91%"}, {"frequency_cm-1": 68, "symmetry": "B3g", "relative_intensity": null, "raman_active": true, "kinetic_energy": "F 85%", "motion": "turns BF₄ groups"}, {"frequency_cm-1": 68, "symmetry": "B1g", "relative_intensity": null, "raman_active": true, "kinetic_energy": "F 92%"}, {"frequency_cm-1": 70, "symmetry": "B2g", "relative_intensity": null, "raman_active": true, "kinetic_energy": "Tl 87%"}, {"frequency_cm-1": 74, "symmetry": "B3u (∥ a)", "relative_intensity": 4, "raman_active": false, "kinetic_energy": "F 66%, Tl 25%", "motion": "shifts BF₄ groups"}, {"frequency_cm-1": 76, "symmetry": "B2g", "relative_intensity": null, "raman_active": true, "kinetic_energy": "F 62%, Tl 31%", "motion": "shifts BF₄ groups"}, {"frequency_cm-1": 79, "symmetry": "B1u (∥ c)", "relative_intensity": 4, "raman_active": false, "kinetic_energy": "F 79%", "motion": "shifts BF₄ groups"}, {"frequency_cm-1": 83, "symmetry": "B1g", "relative_intensity": null, "raman_active": true, "kinetic_energy": "F 91%", "motion": "turns BF₄ groups"}, {"frequency_cm-1": 85, "symmetry": "Ag", "relative_intensity": null, "raman_active": true, "kinetic_energy": "F 83%", "motion": "shifts BF₄ groups"}, {"frequency_cm-1": 86, "symmetry": "B2u (∥ b)", "relative_intensity": 3, "raman_active": false, "kinetic_energy": "F 86%", "motion": "turns BF₄ groups"}, {"frequency_cm-1": 88, "symmetry": "B3g", "relative_intensity": null, "raman_active": true, "kinetic_energy": "F 98%", "motion": "turns BF₄ groups"}, {"frequency_cm-1": 89, "symmetry": "B3g", "relative_intensity": null, "raman_active": true, "kinetic_energy": "F 93%", "motion": "shifts BF₄ groups"}, {"frequency_cm-1": 89, "symmetry": "Au", "relative_intensity": null, "raman_active": false, "kinetic_energy": "F 96%", "motion": "turns BF₄ groups"}, {"frequency_cm-1": 91, "symmetry": "Ag", "relative_intensity": null, "raman_active": true, "kinetic_energy": "F 84%"}, {"frequency_cm-1": 92, "symmetry": "B3u (∥ a)", "relative_intensity": 3, "raman_active": false, "kinetic_energy": "F 83%"}, {"frequency_cm-1": 93, "symmetry": "B1g", "relative_intensity": null, "raman_active": true, "kinetic_energy": "F 95%", "motion": "turns BF₄ groups"}, {"frequency_cm-1": 93, "symmetry": "Au", "relative_intensity": null, "raman_active": false, "kinetic_energy": "F 95%", "motion": "turns BF₄ groups"}, {"frequency_cm-1": 97, "symmetry": "B2u (∥ b)", "relative_intensity": 0, "raman_active": false, "kinetic_energy": "F 100%", "motion": "turns BF₄ groups"}, {"frequency_cm-1": 109, "symmetry": "B2g", "relative_intensity": null, "raman_active": true, "kinetic_energy": "F 92%", "motion": "shifts BF₄ groups"}, {"frequency_cm-1": 124, "symmetry": "B1u (∥ c)", "relative_intensity": 0, "raman_active": false, "kinetic_energy": "F 90%", "motion": "shifts BF₄ groups"}, {"frequency_cm-1": 347, "symmetry": "B1u (∥ c)", "relative_intensity": 0, "raman_active": false, "kinetic_energy": "F 100%", "motion": "bends BF₄ groups"}, {"frequency_cm-1": 347, "symmetry": "B3g", "relative_intensity": null, "raman_active": true, "kinetic_energy": "F 100%", "motion": "bends BF₄ groups"}, {"frequency_cm-1": 348, "symmetry": "Ag", "relative_intensity": null, "raman_active": true, "kinetic_energy": "F 100%", "motion": "bends BF₄ groups"}, {"frequency_cm-1": 349, "symmetry": "B2g", "relative_intensity": null, "raman_active": true, "kinetic_energy": "F 100%", "motion": "bends BF₄ groups"}, {"frequency_cm-1": 349, "symmetry": "Au", "relative_intensity": null, "raman_active": false, "kinetic_energy": "F 100%", "motion": "bends BF₄ groups"}, {"frequency_cm-1": 352, "symmetry": "B1g", "relative_intensity": null, "raman_active": true, "kinetic_energy": "F 100%", "motion": "bends BF₄ groups"}, {"frequency_cm-1": 354, "symmetry": "B2u (∥ b)", "relative_intensity": 0, "raman_active": false, "kinetic_energy": "F 100%", "motion": "bends BF₄ groups"}, {"frequency_cm-1": 359, "symmetry": "B3u (∥ a)", "relative_intensity": 0, "raman_active": false, "kinetic_energy": "F 100%", "motion": "bends BF₄ groups"}, {"frequency_cm-1": 509, "symmetry": "B2u (∥ b)", "relative_intensity": 2, "raman_active": false, "kinetic_energy": "F 93%", "motion": "bends BF₄ groups"}, {"frequency_cm-1": 509, "symmetry": "B1u (∥ c)", "relative_intensity": 1, "raman_active": false, "kinetic_energy": "F 92%", "motion": "bends BF₄ groups"}, {"frequency_cm-1": 509, "symmetry": "Au", "relative_intensity": null, "raman_active": false, "kinetic_energy": "F 93%", "motion": "bends BF₄ groups"}, {"frequency_cm-1": 513, "symmetry": "B2g", "relative_intensity": null, "raman_active": true, "kinetic_energy": "F 93%", "motion": "bends BF₄ groups"}, {"frequency_cm-1": 513, "symmetry": "B3u (∥ a)", "relative_intensity": 0, "raman_active": false, "kinetic_energy": "F 92%", "motion": "bends BF₄ groups"}, {"frequency_cm-1": 514, "symmetry": "Ag", "relative_intensity": null, "raman_active": true, "kinetic_energy": "F 93%", "motion": "bends BF₄ groups"}, {"frequency_cm-1": 515, "symmetry": "B3g", "relative_intensity": null, "raman_active": true, "kinetic_energy": "F 93%", "motion": "bends BF₄ groups"}, {"frequency_cm-1": 515, "symmetry": "B1g", "relative_intensity": null, "raman_active": true, "kinetic_energy": "F 93%", "motion": "bends BF₄ groups"}, {"frequency_cm-1": 518, "symmetry": "Ag", "relative_intensity": null, "raman_active": true, "kinetic_energy": "F 92%", "motion": "bends BF₄ groups"}, {"frequency_cm-1": 519, "symmetry": "B3u (∥ a)", "relative_intensity": 2, "raman_active": false, "kinetic_energy": "F 92%", "motion": "bends BF₄ groups"}, {"frequency_cm-1": 522, "symmetry": "B1u (∥ c)", "relative_intensity": 0, "raman_active": false, "kinetic_energy": "F 94%", "motion": "bends BF₄ groups"}, {"frequency_cm-1": 524, "symmetry": "B2g", "relative_intensity": null, "raman_active": true, "kinetic_energy": "F 93%", "motion": "bends BF₄ groups"}, {"frequency_cm-1": 763, "symmetry": "B3u (∥ a)", "relative_intensity": 0, "raman_active": false, "kinetic_energy": "F 100%", "motion": "stretches B–F symmetrically"}, {"frequency_cm-1": 763, "symmetry": "B1u (∥ c)", "relative_intensity": 0, "raman_active": false, "kinetic_energy": "F 100%", "motion": "stretches B–F symmetrically"}, {"frequency_cm-1": 764, "symmetry": "B2g", "relative_intensity": null, "raman_active": true, "kinetic_energy": "F 100%", "motion": "stretches B–F symmetrically"}, {"frequency_cm-1": 764, "symmetry": "Ag", "relative_intensity": null, "raman_active": true, "kinetic_energy": "F 100%", "motion": "stretches B–F symmetrically"}, {"frequency_cm-1": 995, "symmetry": "B2u (∥ b)", "relative_intensity": 100, "raman_active": false, "kinetic_energy": "B 81%, F 19%", "motion": "stretches B–F antisymmetrically"}, {"frequency_cm-1": 997, "symmetry": "Au", "relative_intensity": null, "raman_active": false, "kinetic_energy": "B 81%, F 19%", "motion": "stretches B–F antisymmetrically"}, {"frequency_cm-1": 1006, "symmetry": "B1g", "relative_intensity": null, "raman_active": true, "kinetic_energy": "B 81%, F 19%", "motion": "stretches B–F antisymmetrically"}, {"frequency_cm-1": 1014, "symmetry": "B3g", "relative_intensity": null, "raman_active": true, "kinetic_energy": "B 81%, F 19%", "motion": "stretches B–F antisymmetrically"}, {"frequency_cm-1": 1024, "symmetry": "B1u (∥ c)", "relative_intensity": 93, "raman_active": false, "kinetic_energy": "B 81%, F 19%", "motion": "stretches B–F antisymmetrically"}, {"frequency_cm-1": 1030, "symmetry": "B3u (∥ a)", "relative_intensity": 2, "raman_active": false, "kinetic_energy": "B 80%, F 20%", "motion": "stretches B–F antisymmetrically"}, {"frequency_cm-1": 1031, "symmetry": "Ag", "relative_intensity": null, "raman_active": true, "kinetic_energy": "B 81%, F 19%", "motion": "stretches B–F antisymmetrically"}, {"frequency_cm-1": 1057, "symmetry": "B2g", "relative_intensity": null, "raman_active": true, "kinetic_energy": "B 81%, F 19%", "motion": "stretches B–F antisymmetrically"}, {"frequency_cm-1": 1075, "symmetry": "B3u (∥ a)", "relative_intensity": 93, "raman_active": false, "kinetic_energy": "B 80%, F 20%", "motion": "stretches B–F antisymmetrically"}, {"frequency_cm-1": 1076, "symmetry": "Ag", "relative_intensity": null, "raman_active": true, "kinetic_energy": "B 80%, F 20%", "motion": "stretches B–F antisymmetrically"}, {"frequency_cm-1": 1096, "symmetry": "B2g", "relative_intensity": null, "raman_active": true, "kinetic_energy": "B 80%, F 20%", "motion": "stretches B–F antisymmetrically"}, {"frequency_cm-1": 1145, "symmetry": "B1u (∥ c)", "relative_intensity": 0, "raman_active": false, "kinetic_energy": "B 80%, F 20%", "motion": "stretches B–F antisymmetrically"}]}, "ground_state": {"method": "r²SCAN", "program": "dft", "energy_above_hull_meV_per_atom": 0, "magnetic_order": "none"}, "notes_on_the_results": {"notes": ["The second strongest line, at 1024 cm⁻¹, is 93% as strong as the strongest, so a small error could make them change places.", "The Born charges, as means over directions and each element's atoms, are 1.65 for Tl, 2.45 for B and −1.03 for F. A line's dipole needn't follow from the mean Born charges, since their principal values run from −1.57 to −0.64 for F."]}, "run_times": {"this_property": ["r²SCAN DFPT Γ-point phonons, permittivity and Born charges with their ground state (24 atoms, 24 k-points, further k-points of its own for the field's response): 40 s on 16 vCPUs (AMD EPYC)."]}}